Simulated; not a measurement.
{"formula": "LaCuOS", "space_group": "P4/nmm", "property": "relaxed structure and ground state", "method": {"name": "r²SCAN", "program": "VASP 6.6.1", "in_general": "The crystal is relaxed with density functional theory in VASP, a plane-wave PAW code, using r²SCAN, a meta-GGA functional, with spin. DFT starts from a learned potential's guess (PET-MAD or PET-OMat) where that lies near the starting structure, and from the starting structure too where the guess goes far. A few collinear magnetic orders are tried wherever a moment survives, and the relaxation keeps the starting symmetry unless such an order lowers it. All this is at 0 K, for perfectly ordered crystals, without zero-point energy, spin–orbit coupling, a Hubbard U or long-range dispersion forces. VASP gives the energies, forces and stresses, and our own optimiser moves the atoms and the cell, with the stress corrected for the finite cutoff."}, "structure": {"origin_choice": 2, "cell": {"a": 3.977, "c": 8.524}, "sites": [["La", "2c", 0.25, 0.25, 0.3514], ["Cu", "2a", 0.75, 0.25, 0], ["O", "2b", 0.75, 0.25, 0.5], ["S", "2c", 0.25, 0.25, 0.8417]], "relaxed_in": "r²SCAN", "starting_structure": "a measured one from the Crystallography Open Database", "before_relaxation": {"space_group": "P4/nmm", "origin_choice": 2, "cell": {"a": 3.996, "c": 8.517}, "sites": [["La", "2c", 0.25, 0.25, 0.3522], ["Cu", "2a", 0.75, 0.25, 0], ["O", "2b", 0.75, 0.25, 0.5], ["S", "2c", 0.25, 0.25, 0.839]]}}, "values": {"volume_Å3_per_atom": 16.85, "density_g_per_cm3": 6.17, "formation_energy_eV_per_atom": -2.279, "cohesive_energy_eV_per_atom": 5.67, "band_gap_eV": 1.94, "least_direct_gap_eV": 1.94, "magnetic_order": "none"}, "measured": ["Measured at an unlisted temperature: a = 3.996 Å and c = 8.517 Å (Ueda and Hosono, Thin Solid Films 411, 115, 2002; COD 1532334). The relaxed volume is 0.9% smaller. In the measured cell, the relaxed fractional coordinates put every atom within 0.03 Å of its measured place."], "notes_on_the_results": {"notes": ["Relaxed LaCuOS: space group P4/nmm, 8 atoms in the primitive cell, 16.85 Å³ per atom, 6.17 g/cm³", "Neighbours: La has 4 O at 2.36 Å and 4 S at 3.26 Å. Cu has 4 S at 2.40 Å and 4 Cu at 2.81 Å [CuS₄ tetrahedron]. O has 4 La at 2.36 Å. S has 4 Cu at 2.40 Å and 4 La at 3.26 Å. The shortest La–Cu distance is 3.60 Å and La–La 3.78 Å.", "Formation energy: −2.279 eV per atom, from double hcp La (space group P6_3/mmc), fcc Cu (space group Fm-3m), O₂ molecules and orthorhombic S₈ (space group Fddd).", "Magnetism: no moments survive from a start with parallel spins.", "Band gap (r²SCAN): 1.94 eV, direct, at Γ."]}, "run_times": {"this_calculation": ["VASP, r²SCAN single point, 2 runs (8 atoms): 2.4 min (75 k-points, spin-polarised, light settings) and 5.4 min (144 k-points) on 4 vCPUs (AMD EPYC).", "The learned potential PET-OMat, finite-difference Hessian to precondition DFT's relaxation (8 atoms): 8 s on 4 vCPUs (AMD EPYC).", "VASP, r²SCAN relaxation (8 atoms, 75 k-points, 3 steps): 6.3 min on 4 vCPUs (AMD EPYC).", "VASP, r²SCAN single point with band energies (8 atoms, 64 k-points, bands at 66 k-points): 5.7 min on 4 vCPUs (AMD EPYC).", "Together these used 80 vCPU-minutes."]}}